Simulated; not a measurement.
{"formula": "RbCrAs2O7", "space_group": "P-1", "property": "electric field gradients and quadrupole couplings", "method": {"name": "r²SCAN+U (U = 1 eV on Cr)", "program": "dft", "known_error": "In our tests on 74 crystals, none a known magnet or with a U, 83 quadrupole couplings lay typically 10% from the measured ones, but small ones can be far off, and in four salts with nearly degenerate d orbitals Fe's Mössbauer splittings were mostly 1.6 to 3 times too large."}, "notes": ["The gradients are for atoms at rest. Vzz is the tensor's principal value of largest size. A coupling is the size of eQVzz/h, for the isotope's tabulated quadrupole moment Q (Stone, IAEA, INDC(NDS)-0833, 2021). A site's number counts its element's sites in the structure's order.", "The gradients are those of the magnetic state, whose order, uneven filling of the orbitals or slight distortion can give a site a gradient or an asymmetry that the structure's symmetry forbids. Where it makes a site's atoms differ, the largest is given. An NQR line leaves out the hyperfine field of that order, which would split it.", "The remaining notes are on the crystal's structure and ground state.", "In our tests on oxides, the gap in r²SCAN with a U missed measured ones by 0.5 eV on average, and was about as often too wide as too narrow.", "r²SCAN+U can choose the wrong magnetic order, or give one to a crystal that really has none."], "caution": "Some of these results are doubtful; see the notes after them.", "structure": {"cell": {"a": 6.376, "b": 6.478, "c": 8.287, "alpha": 96.21, "beta": 103.9, "gamma": 103.54}, "sites": [["Rb", "1a", 0, 0, 0], ["Rb", "1b", 0, 0, 0.5], ["Cr", "2i", 0.3771, 0.6874, 0.2276], ["As", "2i", 0.1754, 0.4686, 0.8116], ["As", "2i", 0.4896, 0.2461, 0.3345], ["O", "2i", 0.0879, 0.6829, 0.2767], ["O", "2i", 0.2165, 0.648, 0.983], ["O", "2i", 0.2298, 0.6228, 0.6536], ["O", "2i", 0.3216, 0.3747, 0.2213], ["O", "2i", 0.3302, 0.2917, 0.8231], ["O", "2i", 0.4298, 1.0015, 0.222], ["O", "2i", 0.458, 0.2482, 0.5286]], "relaxed_in": "r²SCAN+U (U = 1 eV on Cr)", "starting_structure": "a guess, made by putting other elements into another crystal's structure, and relaxing or resizing it with learned potentials"}, "values": {"sites": {"Rb1": {"Vzz_1e21_V_per_m2": 8.35, "asymmetry": 0.45, "isotope": "87Rb", "quadrupole_coupling_size_MHz": 27.0, "highest_NQR_line_MHz": 13.9}, "Rb2": {"Vzz_1e21_V_per_m2": 7.67, "asymmetry": 0.36, "isotope": "87Rb", "quadrupole_coupling_size_MHz": 24.8, "highest_NQR_line_MHz": 12.6}, "Cr": {"Vzz_1e21_V_per_m2": 1.34, "asymmetry": 0.24, "isotope": "53Cr", "quadrupole_coupling_size_MHz": 4.85, "highest_NQR_line_MHz": 2.45}, "As1": {"Vzz_1e21_V_per_m2": 12.4, "asymmetry": 0.21, "Vzz_axis": "towards a neighbouring O", "isotope": "75As", "quadrupole_coupling_size_MHz": 93.0, "highest_NQR_line_MHz": 46.8}, "As2": {"Vzz_1e21_V_per_m2": 10.5, "asymmetry": 0.1, "Vzz_axis": "towards a neighbouring O", "isotope": "75As", "quadrupole_coupling_size_MHz": 79.1, "highest_NQR_line_MHz": 39.6}, "O1": {"Vzz_1e21_V_per_m2": 13.9, "asymmetry": 0.21, "isotope": "17O", "quadrupole_coupling_size_MHz": 8.6, "highest_NQR_line_MHz": 2.56}, "O2": {"Vzz_1e21_V_per_m2": 14.3, "asymmetry": 0.3, "isotope": "17O", "quadrupole_coupling_size_MHz": 8.88, "highest_NQR_line_MHz": 2.62}, "O3": {"Vzz_1e21_V_per_m2": 13.5, "asymmetry": 0.84, "isotope": "17O", "quadrupole_coupling_size_MHz": 8.38, "highest_NQR_line_MHz": 2.28}, "O4": {"Vzz_1e21_V_per_m2": 13.3, "asymmetry": 0.38, "isotope": "17O", "quadrupole_coupling_size_MHz": 8.24, "highest_NQR_line_MHz": 2.41}, "O5": {"Vzz_1e21_V_per_m2": 13.6, "asymmetry": 0.37, "isotope": "17O", "quadrupole_coupling_size_MHz": 8.41, "highest_NQR_line_MHz": 2.46}, "O6": {"Vzz_1e21_V_per_m2": 14.4, "asymmetry": 0.05, "isotope": "17O", "quadrupole_coupling_size_MHz": 8.89, "highest_NQR_line_MHz": 2.66}, "O7": {"Vzz_1e21_V_per_m2": 14.3, "asymmetry": 0.29, "isotope": "17O", "quadrupole_coupling_size_MHz": 8.85, "highest_NQR_line_MHz": 2.61}}}, "ground_state": {"method": "r²SCAN+U", "program": "dft", "energy_above_hull_meV_per_atom": 0, "magnetic_order": "antiferromagnetic"}, "notes_on_the_results": {"notes": ["By Löwdin's projections, As1's p orbital along the axis of Vzz holds 0.67 electrons, and the two across it 0.66 each on average; As2's p orbital along the axis of Vzz holds 0.67 electrons, and the two across it 0.66 each on average. These counts move charge from anions to cations, so they compare only between sites with like neighbours, and to about 0.03 electron. In our tests an imbalance of under 0.2 electron followed the gradient poorly.", "Where the asymmetry is near 1, Vzz's sign and axis say little."]}, "run_times": {"this_property": ["r²SCAN+U single point with electric field gradients (22 atoms, 120 k-points, spin-polarised): 2.3 min on 16 vCPUs (Intel Xeon).", "r²SCAN+U single point (22 atoms, 120 k-points, spin-polarised): 67 s on 16 vCPUs (AMD EPYC).", "Together these used 55 vCPU-minutes."]}}